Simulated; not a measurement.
{"formula": "Y2MnIr3", "space_group": "P6_3/mmc", "property": "altermagnetism and spin splitting", "method": {"name": "r²SCAN", "program": "dft", "known_error": "Its classing of a given order agreed with a second analysis for all 137 antiferromagnets in our tests, so it is as sure as the calculated order and structure."}, "notes": ["These values belong to the calculated collinear order, which may well not be the real one, and another order would have others.", "In the calculated order, spins are opposed in half of the Mn–Mn pairs at 4.11 Å and in 2/3 at 5.47 Å. The real crystal's pattern can be another.", "The values leave out spin–orbit coupling.", "The remaining notes are on the crystal's structure and ground state.", "A non-collinear magnetic order, of which none was calculated, may be lower.", "r²SCAN can give a metal moments that are too large, or that the real one lacks, and can choose the wrong order."], "caution": "The crystal's structure or ground state is in some doubt; see the notes after the results.", "structure": {"cell": {"a": 5.474, "c": 8.228}, "sites": [["Y", "4f", "1/3", "2/3", 0.0638], ["Mn", "2a", 0, 0, 0], ["Ir", "6h", 0.8312, 0.6624, 0.25]], "relaxed_in": "r²SCAN", "starting_structure": "a calculated one from the Alexandria database"}, "values": {"is_altermagnet": false, "largest_spin_moment_within_a_sphere_μB": 3.48, "best_other_order_less_best_altermagnet_meV_per_magnetic_atom": -53}, "ground_state": {"method": "r²SCAN", "program": "dft", "energy_above_hull_meV_per_atom": 18, "magnetic_order": "antiferromagnetic"}, "notes_on_the_results": {"notes": ["It isn't an altermagnet, since a translation takes one spin's atoms to the other's, which makes the two spins' bands the same at every k-point. Of the orders that were searched, the best altermagnet lies 53 meV per Mn higher. That compares the best order of each sort on the structure and k-points of the search's rougher runs, and so leaves out what each gains by relaxing.", "The remaining notes are on the crystal's structure and ground state.", "The crystal lies 18 meV per atom above another structure of this formula, one built by analogy with a form of Y₂NiIr₃, in space group R-3m.", "In its magnetic order, a distortion shifts atoms by up to 0.03 Å, which is averaged out in the structure that is given."]}}